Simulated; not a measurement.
{"formula": "SrMg2Pt3", "space_group": "P6/mmm", "property": "electric field gradients and quadrupole couplings", "method": {"name": "r²SCAN", "program": "dft", "known_error": "These runs use's own PAW data, which differ from the ground state's."}, "notes": ["The gradients are for atoms at rest. Vzz is the tensor's principal value of largest size. A coupling is the size of eQVzz/h, for the isotope's tabulated quadrupole moment Q (Stone, IAEA, INDC(NDS)-0833, 2021).", "Spin–orbit coupling is left out, which can move the gradients at and beside Pt. In our tests it moved some heavy elements' by next to nothing, and Bi's in Bi₂Se₃ by over half.", "We haven't compared a gradient at Pt with measurement, so the known error doesn't cover it."], "caution": "Some of these results are doubtful; see the notes after them.", "values": {"sites": {"Sr": {"Vzz_1e21_V_per_m2": null}, "Mg": {"Vzz_1e21_V_per_m2": -2.59, "asymmetry": 0.0, "isotope": "25Mg", "quadrupole_coupling_size_MHz": 12.5, "highest_NQR_line_MHz": 3.74}, "Pt": {"Vzz_1e21_V_per_m2": -26.8, "asymmetry": 0.77, "Vzz_axis": "at right angles to c"}}}, "structure": {"cell": {"a": 5.721, "c": 4.108}, "sites": [["Sr", "1a", 0, 0, 0], ["Mg", "2c", "1/3", "2/3", 0], ["Pt", "3g", 0.5, 0, 0.5]], "relaxed_in": "r²SCAN", "starting_structure": "a calculated one from the Alexandria database"}, "ground_state": {"method": "r²SCAN", "program": "dft", "energy_above_hull_meV_per_atom": 77, "magnetic_order": "none"}, "notes_on_the_results": {"notes": ["In 10²¹ V/m², Vzz comes out as +0.13 (asymmetry 0.00) at Sr. That isn't given as a value, since it changes much with the k-points.", "By Löwdin's projections in the DFT code, Pt's d orbitals hold 9.29 electrons, and dxy + dx²−y² − (dxz + dyz)/2 − dz² is +0.12, with z along the axis of Vzz. These counts move charge from anions to cations, so they compare only between sites with like neighbours, and to about 0.03 electron. A positive imbalance makes Vzz more positive, but uneven p orbitals, which aren't counted, often outweigh it.", "The gradient at Pt is what is left of large parts that cancel.", "At Mg, a coarser mesh of k-points may change the gradient by up to a quarter, or by 0.04 × 10²¹ V/m² where it is small."]}, "run_times": {"this_property": ["r²SCAN single point with electric field gradients (6 atoms, 3,920 k-points): 55 s on 4 vCPUs (Intel Xeon).", "r²SCAN single point with electric field gradients on a coarser k-mesh as a check (6 atoms, 1,936 k-points): 45 s on 4 vCPUs (Intel Xeon).", "r²SCAN single point (6 atoms, 972 k-points): 15 s on 4 vCPUs (AMD EPYC).", "Together these used 7.7 vCPU-minutes."]}}